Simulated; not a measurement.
{"formula": "EuPd2Si2", "space_group": "I4/mmm", "property": "the optical frequencies, with the atoms that move in each", "method": {"name": "lattice dynamics at Γ, starting from the crystal as relaxed in PBEsol", "program": "our DFT code", "run_in": "PBEsol", "as_run": ["Our DFT code calculated the vibrations at Γ by perturbation theory in PBEsol, for the relaxed crystal, in its magnetic order."], "in_general": "The harmonic frequencies at the zone centre of the primitive cell are calculated in the ground state's own method and magnetic order, for a metal or an insulator. They leave out the longitudinal shift, anharmonicity and the rest of the zone, so they can't show that a crystal is stable. Against 15 or more crystals' measurements, r²SCAN's and HSE06's highest frequency was typically 2 or 3% off, more if soft. Our DFT code gives the force constants, or VASP the forces on displaced atoms, from which our own scripts take them. The scripts impose the crystal's symmetry and the acoustic sum rule, and find the modes."}, "notes": ["Our DFT code calculated the vibrations at Γ by perturbation theory in PBEsol, for the relaxed crystal, in its magnetic order."], "values": {"lowest_optical_vibration_at_Γ_in_cm⁻¹": 112, "highest_vibration_at_Γ_without_the_longitudinal_shift_in_cm⁻¹": 374}, "structure": {"cell": {"a": 4.164, "c": 9.947}, "sites": [["Eu", "2a", 0, 0, 0], ["Pd", "4d", 0, 0.5, 0.25], ["Si", "4e", 0, 0, 0.3798]], "relaxed_in": "PBEsol", "starting_structure": "a calculated one from the Materials Project"}, "notes_on_the_results": {"notes": ["Optical vibrations at Γ in cm⁻¹, each with the element that has the largest share of its kinetic energy: 112 (×2, 62% Eu), 117 (100% Pd), 122 (×2, 89% Pd), 136 (64% Eu), 271 (81% Si), 287 (×2, 85% Si), 298 (×2, 89% Si), 374 (100% Si).", "Each element's frequency in cm⁻¹, if one of its atoms moved in every primitive cell, all in step, with the other atoms held, as a root mean square over sites and directions: Eu 100, Pd 136 and Si 289. The root mean square of all the frequencies at Γ, with the three acoustic ones as zero, is 207 cm⁻¹."]}, "run_times": {"this_calculation": ["Our DFT code, PBEsol DFPT Γ-point phonons with their ground state (10 atoms, 576 k-points, spin-polarised): 6.0 min on 16 vCPUs (AMD EPYC)."]}}